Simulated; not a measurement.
{"formula": "Y3Pd2PtIn3", "space_group": "P-62m", "property": "optical response and colour of a metal", "method": {"name": "r²SCAN", "program": "dft", "known_error": "In our tests on 21 metals, its reflectance near 633 nm missed the measured one by 4 percentage points in the median, but by 19 to 28 in copper, TiN and AuAl₂, and in an earlier test by 38 in VN."}, "notes": ["The spectrum is that of independent particles, without local fields or spin–orbit coupling. The free electrons' damping isn't calculated, but taken as 0.1 eV. The transitions between bands are smeared by 0.1 eV, and their lifetimes, which would smooth peaks and dips, are left out.", "A reflectance is a flat surface's at normal incidence, and the colour is that of its mirror reflection in daylight. They and ε are means over polarisations. The film is free-standing and has that mean ε, and the sunlight is AM1.5G. The sphere is far smaller than the wavelength, and a value for a range is a mean over photon energy. The dip is the lowest clear local minimum from 390 to 750 nm, and its place is only rough.", "The lowest plasmon is taken as the first energy at which ε₁ rises through zero with an ε₂ under 2, or under 5 if that zero is sharp. The strongest peak of energy loss can lie far higher. Over 8 eV ε₁ often grazes zero, so the plasmon can be many eV wide, and another zero could have counted. Its energy hasn't been tested against measurement."], "structure": {"cell": {"a": 7.661, "c": 3.861}, "sites": [["Y", "3f", 0.4037, 0, 0], ["Pd", "2d", "1/3", "2/3", 0.5], ["Pt", "1a", 0, 0, 0], ["In", "3g", 0.7391, 0, 0.5]], "relaxed_in": "r²SCAN", "starting_structure": "a calculated one from the Open Quantum Materials Database"}, "values": {"unscreened_plasma_energy_of_free_electrons_eV": 3.74, "least_unscreened_plasma_energy_over_polarisations_eV": 3.01, "polarisation_of_plasmon_and_onset": "along c", "lowest_plasmon_eV": 11.67, "interband_onset_eV": null, "reflectance_percent": {"450 nm": 50, "550 nm": 48, "633 nm": 50, "650 nm": 50}, "permittivity_at_633_nm": {"ε1": 1.4, "ε2": 18}, "dip_in_reflectance": {"wavelength_nm": 400, "reflectance_percent": 42}, "interband_ε2": {"0.5 eV": 36, "0.75 eV": 28, "1 eV": 27, "1.25 eV": 27, "1.5 eV": 17, "2 eV": 17, "3 eV": 10, "5 eV": 7.5}, "colour_CIELAB": {"L*": 76, "a*": 0, "b*": 0, "C*": 0}, "sunlight_absorbed_by_an_opaque_piece_percent": 45, "daylight_through_a_10_nm_film_percent": 27, "width_of_hyperbolic_range_eV": 0.0, "absorption_of_a_small_sphere_in_water_um2_per_um3": {"400 to 700 nm": 17, "700 to 1350 nm": 6.8}, "mean_interband_ε2_from_800_to_2500_nm": 26}, "ground_state": {"method": "r²SCAN", "program": "dft", "energy_above_hull_meV_per_atom": 32, "magnetic_order": "none"}, "notes_on_the_results": {"notes": ["The free electrons' plasma energy is 3.74 eV (3.0 across c and 4.9 along c). The plasmon is given for light polarised along c, where the crystal conducts best. That polarisation's ε₁ first rises through zero at 1.43 eV, but with an ε₂ of 15 that is too damped to count as a plasmon. The lowest zero that is sharp, or has little loss, is the plasmon at 11.67 eV.", "For light polarised along c, the ε₂ of the transitions between bands is already over 1 at 0.3 eV, the lowest energy that is looked at, so no onset is given. A clear window, in which it stays under 1 just above the plasmon, is looked for only where the plasmon lies under 5 eV.", "The absorption of a small sphere of it in water has no strong, clear peak between 0.5 and 5 eV, but rises to 69 μm² per μm³ by 5 eV. The sphere's plasmon needs ε₁ near −3.5 and a small ε₂.", "From 0.70 eV to 1.18 eV, ε₁ is negative for one polarisation and positive for another, and that is the widest of several such stretches. But to count as hyperbolic it has to be larger in size than ε₂ in both, and no such range is 0.05 eV wide. Within that stretch it comes nearest at 0.93 eV, where ε is 3.5 + 36i across c and −15 + 15i along c."]}, "run_times": {"this_property": ["r²SCAN single point with independent-particle optics (9 atoms, 396 k-points, 151 bands, k·p interpolation between the k-points): 1.7 min on 4 vCPUs (AMD EPYC)."]}}